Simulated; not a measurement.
{"formula": "CrNi2", "space_group": "Immm", "property": "magnetocrystalline anisotropy and orbital moments", "method": {"name": "r²SCAN with spin–orbit coupling, in the projected form, by second variation, summed by tetrahedra", "program": "dft", "known_error": "On 20 ferromagnetic metals in our tests, given their measured structures and orders, it had the measured easy direction for 16 and the anisotropy constant within a factor of two for 10, but another order can reverse its sign. r²SCAN has no unique form for spins that can tilt. On 60 random magnets with small cells, in the DFT code but with smearing, older PAW data and coarser k-meshes, the spin–orbit part in its multicollinear form, which we trust less, differed from the projected form's by a median of 21%, and had the other sign for 6. In the projected form, second variation came within 10% of self-consistent runs for 56 of the 58 of those that had both."}, "notes": ["In the calculated order, spins are opposed in all of the Cr–Cr pairs at 2.49 Å and in none at 3.58 Å. The real crystal's pattern can be another.", "The anisotropy is for 0 K, and includes the dipolar energy. We haven't tested the orbital moments against measurements.", "The remaining notes are on the crystal's structure and ground state.", "r²SCAN puts the magnetic metals Cr, Fe and Co too low in energy beside many of their compounds, so one that has been made can seem unstable, most of all where that element is among its competing phases.", "r²SCAN can give a metal moments that are too large, or that the real one lacks, and can choose the wrong order."], "caution": "The crystal's structure or ground state is in some doubt; see the notes after the results.", "structure": {"cell": {"a": 2.492, "b": 3.576, "c": 7.476}, "sites": [["Cr", "2a", 0, 0, 0], ["Ni", "4i", 0, 0, 0.3308]], "relaxed_in": "r²SCAN", "starting_structure": "a calculated one from the Alexandria database"}, "values": {"anisotropy_constant_MJ_per_m3": 0.055, "anisotropy_energy_meV_per_magnetic_atom": 0.011, "easy_axis": "a", "hard_axis": "c", "direction_is_clear_of_the_k_point_error": false, "orbital_moments_μB": {"spins along a": {"Cr": 0.009, "Ni": 0.006}, "spins along b": {"Cr": -0.001, "Ni": 0.01}}}, "ground_state": {"method": "r²SCAN", "program": "dft", "energy_above_hull_meV_per_atom": 12, "magnetic_order": "antiferromagnetic"}, "notes_on_the_results": {"notes": ["Spin–orbit coupling is added to the collinear state by second variation. In r²SCAN the spin moments within atomic spheres are Cr ±2.40, Ni ±0.03 μB.", "The easiest direction comes out as a. Spins along b cost 0.0114 meV per magnetic atom more, and along c, the hardest, 0.1059. The barrier between the first two is K = 0.055 MJ/m³, to within about 0.043 from the k-points and how they are summed. K is too near its error, so which direction is easier isn't settled.", "In meV per magnetic atom, the energy along b less that along a is made of +0.093 from spin–orbit coupling in second variation with smearing, −0.007 from removing the smearing and −0.074 from the dipolar fields between the atoms (without a sample's shape). Half the change in each element's spin–orbit energy is Cr +0.001, Ni +0.096. That splits what two elements cause together equally between them, and would add up to the first part if second order were exact.", "Orbital moments are means over a site's atoms, projected on orthogonalised (Löwdin) atomic orbitals, in second variation, and positive where parallel to the atom's spin.", "The dipolar part is summed over the spin density of the run without spin–orbit coupling. It leaves out each atom's field on itself, taking an atom to be all the points that lie nearest to it. With touching spheres as the atoms, it would be −0.075 meV per magnetic atom, in place of −0.074.", "In its projected form, r²SCAN sees the spin density only along the direction that is being tested, so a tilt of the spins away from that direction has no exchange field.", "The finest k-mesh has 2,880 points. The directions' energies are summed on it by tetrahedra, which have no smearing but converge more slowly with the k-mesh. The density, the spin and orbital moments and the elements' shares have a Gaussian smearing of 0.1 eV. The PAW data and the cutoff, of 528 eV, are the defaults of the DFT code.", "The remaining notes are on the crystal's structure and ground state.", "Learned potentials relaxed some other structures of this formula and put them higher, and DFT didn't calculate them, so one may still be lower.", "In its magnetic order, a distortion shifts atoms by up to 0.01 Å, which is averaged out in the structure that is given."]}, "run_times": {"this_property": ["r²SCAN single point (12 atoms, 360 k-points, spin-polarised): 14 s on 8 vCPUs (Intel Xeon).", "NumPy and SciPy, dipolar sum over the spin density: 2 s on 8 vCPUs (Intel Xeon).", "r²SCAN single point with force-theorem magnetic anisotropy, continued from the converged state (12 atoms, 360 k-points, 2,880-point k-mesh for the non-self-consistent bands, spin-polarised): 4.0 min on 8 vCPUs (Intel Xeon).", "Together these used 34 vCPU-minutes."]}}